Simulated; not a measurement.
{"formula": "TiRh4Zn2Al", "space_group": "P4/mmm", "property": "surface energy and work function", "of": {"face": "(0 0 1)", "termination": "half a plane of ZnAl, with 2 Rh at 1.48 Å beneath it as cut"}, "method": {"name": "r²SCAN on a slab", "program": "dft", "known_error": "In our r²SCAN tests, work functions were 0.2 eV too low on average and up to 0.7 (37 faces of 16 crystals), and five elements' mean surface energies within 21% of measurement; compounds' are untested."}, "notes": ["The surface stress is rough: in our test on one face of a metal, it went from 0.8 to 1.9 N/m with the mesh and the thickness.", "The cut leaves half of one plane on each side, and a face that ends in a whole plane can have very different values.", "The slab is bare and stoichiometric. A learned potential (PET-OMat) chose its cut and starting positions, from which r²SCAN relaxed it. A reconstruction may have been missed, and no other thickness was tried."], "values": {"surface_energy_J_per_m2": 2.55, "work_function_eV": 4.31, "tensile_surface_stress_averaged_over_directions_N_per_m": 2.3, "outer_atoms_move_out_from_slab_middle_A": {"Zn": -0.07, "Al": -0.35}}, "structure": {"cell": {"a": 4.233, "c": 6.029}, "sites": [["Ti", "1a", 0, 0, 0], ["Rh", "4i", 0, 0.5, 0.2541], ["Zn", "1b", 0, 0, 0.5], ["Zn", "1c", 0.5, 0.5, 0], ["Al", "1d", 0.5, 0.5, 0.5]], "relaxed_in": "r²SCAN", "starting_structure": "a calculated one from the Open Quantum Materials Database", "slab": {"atoms": 48, "thickness_A": 18.1, "surface_cell": {"a": 5.99, "b": 5.99, "gamma": 90.0}}}, "ground_state": {"method": "r²SCAN", "program": "dft", "energy_above_hull_meV_per_atom": 0, "magnetic_order": "none"}, "notes_on_the_results": {"notes": ["The cut breaks 22.3 Rh–Al (2.58 Å), 22.3 Rh–Zn (2.58 Å), 16.7 Zn–Al (2.99 to 3.01 Å), 11.2 Rh–Rh (2.97 Å) and 5.6 Ti–Zn (3.01 Å) bonds per nm², for the two new faces together.", "Another cut of this face gives 2.45 J/m², as the mean of its two sides."]}, "run_times": {"this_property": ["The learned potential PET-OMat, first guess at the structure, which DFT may not use (8 atoms): 7 s on 4 vCPUs (Intel Xeon).", "The learned potential PET-OMat, screening and relaxations of candidate slabs, 3 runs (at most 112 atoms): from 30 s (1 face) to 2.6 min (13 faces) on 16 vCPUs, summing to 3.6 min.", "r²SCAN relaxation in a fixed cell, 7 runs (cell with vacuum): from 29 s (24 atoms, 81 k-points, 5 steps) to 80 s (48 atoms, 25 k-points, 5 steps) on 16 vCPUs, summing to 6.4 min.", "r²SCAN single point, 9 runs: from 9 s (16 atoms, 1,100 k-points) to 95 s (48 atoms, 100 k-points, cell with vacuum) on 16 vCPUs, summing to 7.7 min.", "r²SCAN single point, 3 runs (8 atoms): from 17 s (1,859 k-points) to 67 s (1,872 k-points) on 4 vCPUs (Intel Xeon), summing to 2.1 min.", "Together these used 4.9 vCPU-hours.", "These runs were for 7 cuts of its faces together."]}}